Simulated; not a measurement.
{"material": "amorphous Ta₉₅Ge₅ oxide", "nominal_atomic_percent": {"Ge": 1.44, "O": 71.22, "Ta": 27.34}, "how_its_cells_were_made": "The learned potential PET-MAD-S 1.6 cooled 6 melts of about 100 atoms (starting temperature 3900 to 4400 K) at 87 to 97 K/ps, with its pressure corrected to DFT's, to 45% of their starting temperature, and then to 300 K in a few ps. VASP, in r²SCAN+rVV10 without spin, then relaxed each glass's atoms and volume at 0 K. Springs kept the hot anions from pairing. So fast a quench leaves more disorder than a real glass has, and the composition may really crystallise or unmix.", "cells": 6, "density": {"method": "The volume that VASP's r²SCAN+rVV10 gave after the learned potential's quench.", "known_error": "It was 4% from the measured density (root mean square) in 45 oxide glasses and dense films.", "g_per_cm3": 7.18}, "thermal_conductivity": {"method": "Calculated by the harmonic theory of Allen and Feldman, in r²SCAN+rVV10 without spin, by our plane-wave PAW DFT code. That relaxed each cell's atoms again at its volume, to 0.003 eV/Å, and found its force constants by perturbation theory, at 500 eV and Γ. They were interpolated to 4×4×4 wavevectors, with the long-ranged forces of the Born charges. A mode's diffusivity sums its couplings to the others by the heat flux, and we gave that sum's delta function a Gaussian's standard deviation of 1.1 to 1.2 meV, which is four spacings of the lower half of the modes. The modes have Bose–Einstein statistics, and the structure is frozen at every temperature. Anharmonicity, the long free paths of sound waves, any electrons' heat and a film's interfaces are left out.", "known_error": "It usually reads low, and it failed its check on films. For about 55 bulk oxide glasses at room temperature, it gave a median 0.8 of the measured value, and 0.65 to 1.1 for eight in ten. About a quarter of those were measured as diffusivities, which we multiplied by our own heat capacities. For 19 oxide and nitride films the median was 0.8 too, but that range was 0.5 to 1.6, and it predicted the changes between one laboratory's films no better than assuming none. In–Zn and In–Ga–Zn oxides read 0.45 to 0.75, and no oxide of Hf or Zr could be checked. Other temperatures are nearly unchecked, and the cold values can be much lower still, as Si₃N₄'s was at 100 K.", "numerical_tests": "In tests on three to fourteen oxide cells each, other k-points, a higher cutoff or HSE06 moved the value at 300 K by under 2%. Twice the atoms moved Al₂O₃'s by 2%, and SiO₂'s by −1 ± 8%. VASP's force constants, with our own sum, agreed within 3% in two cells.", "at_300_k_w_per_m_k": 0.644, "its_standard_error_over_the_cells": 0.02, "by_cell_at_300_k_w_per_m_k": {"1": 0.683, "2": 0.701, "3": 0.582, "4": 0.6, "5": 0.613, "6": 0.684}, "thermal_diffusivity_at_300_k_mm2_per_s": 0.303, "by_temperature_w_per_m_k": {"100 K": 0.349, "150 K": 0.462, "200 K": 0.542, "250 K": 0.6, "300 K": 0.644, "400 K": 0.702, "500 K": 0.738, "600 K": 0.76}}, "minimum_thermal_conductivity": {"method": "Cahill and Pohl's formula, for comparison, with the speeds of sound from Voigt's averages of VASP's r²SCAN+rVV10 elastic constants. For those a learned potential proposed how the ions follow a strain.", "known_error": "For about 75 oxides and nitrides, the value at 300 K was a median 1.0 times the measured one, and 0.7 to 1.6 for eight in ten. Such cells' Young's moduli average about a fifth under the measured ones, so the speeds are probably a tenth low.", "longitudinal_and_transverse_speeds_km_per_s": [3.86, 2.25], "at_300_k_w_per_m_k": 0.74, "at_high_temperature_w_per_m_k": 0.79}, "thermodynamics": {"method": "Our harmonic sums over the same r²SCAN+rVV10 modes of our DFT code, at constant volume.", "known_error": "They weren't checked against measurements. They leave out anharmonicity, expansion, the glass transition and the configurational entropy.", "heat_capacity_j_per_g_k": {"100 K": 0.13, "150 K": 0.19, "200 K": 0.235, "250 K": 0.27, "300 K": 0.296, "400 K": 0.332, "500 K": 0.353, "600 K": 0.366}, "vibrational_entropy_at_300_k_j_per_k_and_mole_of_atoms": 20.5, "zero_point_energy_mev_per_atom": 72.0}, "vibrations": {"method": "Our sums over the same harmonic r²SCAN+rVV10 modes and Allen–Feldman diffusivities of our DFT code, with the cells pooled. A participation ratio is 1 where all atoms share a mode's energy equally.", "known_error": "They weren't checked against measurements. In four cells of various glasses, VASP's wavenumbers agreed within about 5 cm⁻¹ (root mean square). So small a cell describes the lowest band poorly, and overstates a localised mode's participation ratio.", "columns": ["per cent of the modes", "their mean diffusivity in mm²/s", "per cent of the conductivity at 300 K", "their mean participation ratio at Γ", "per cent of the infrared intensity at Γ, by the Born charges of every cell"], "by_wavenumber_per_cm": {"0 to 100": [11.5, 0.498, 25.5, 0.26, 0.7], "100 to 200": [17.9, 0.333, 25.7, 0.36, 4.4], "200 to 300": [15.8, 0.295, 18.5, 0.38, 12.5], "300 to 400": [13.8, 0.259, 12.8, 0.34, 11.4], "400 to 500": [12.1, 0.174, 6.6, 0.24, 9.8], "500 to 600": [6.4, 0.144, 2.4, 0.14, 14.1], "600 to 700": [8.3, 0.22, 3.8, 0.19, 29.4], "700 to 800": [4.7, 0.188, 1.5, 0.18, 11.6], "800 to 900": [3.5, 0.399, 1.8, 0.22, 3.4], "900 to 1000": [4.9, 0.251, 1.3, 0.17, 2.6], "1000 to 1100": [1.0, 0.056, 0.0, 0.1, 0.2]}}, "dielectric_response": {"method": "Perturbation theory in r²SCAN+rVV10 by our DFT code, on a shifted 2×2×2 mesh, with the ions' part from the harmonic modes at Γ. One soft mode can dominate that part in a cell, so these are medians over every cell.", "known_error": "These weren't themselves checked against measurements. In 356 oxide cells both constants were a median 2% above those of a method in VASP, whose static constant erred by about 25% against measured oxides. That one was 1.6 to 1.8 times too high for five of nine films with much La or Zr, and only 0.4 to 0.6 of the four highest measured constants, those of Nb₂O₅, SrTa₂O₆, LaLuO₃ and a bismuth borate.", "electronic_dielectric_constant": 4.15, "static_dielectric_constant": 18.2, "mean_born_charges_e": {"Ge": 3.94, "O": -2.48, "Ta": 6.23}}, "run_times": ["r²SCAN+rVV10 relaxation, perturbation theory with a field and Allen–Feldman sums in our DFT code, 6 runs (97 to 101 atoms): 582 to 665 s each on 16 vCPUs (AMD EPYC)."]}